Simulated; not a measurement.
{"formula": "Sr3PtAu2", "space_group": "Cmmm", "property": "optical response and colour of a metal", "method": {"name": "r²SCAN", "program": "dft", "known_error": "In our tests on 21 metals, its reflectance near 633 nm missed the measured one by 4 percentage points in the median, but by 19 to 28 in copper, TiN and AuAl₂, and in an earlier test by 38 in VN."}, "notes": ["The spectrum is that of independent particles, without local fields or spin–orbit coupling. The free electrons' damping isn't calculated, but taken as 0.1 eV. The transitions between bands are smeared by 0.1 eV, and their lifetimes, which would smooth peaks and dips, are left out.", "A reflectance is a flat surface's at normal incidence, and the colour is that of its mirror reflection in daylight. They and ε are means over polarisations. The film is free-standing and has that mean ε, and the sunlight is AM1.5G. The sphere is far smaller than the wavelength, and a value for a range is a mean over photon energy.", "r²SCAN puts the filled d bands of Au too high, so any transitions from them begin too low, in a true metal by some tenths of an eV.", "The lowest plasmon is taken as the first energy at which ε₁ rises through zero with an ε₂ under 2, or under 5 if that zero is sharp. The strongest peak of energy loss can lie far higher."], "values": {"unscreened_plasma_energy_of_free_electrons_eV": 5.16, "least_unscreened_plasma_energy_over_polarisations_eV": 5.06, "polarisation_of_plasmon_and_onset": "none, as they are those of the mean ε", "lowest_plasmon_eV": 1.57, "interband_onset_eV": null, "width_of_clear_window_above_plasmon_eV": 0.0, "reflectance_percent": {"450 nm": 44, "550 nm": 44, "633 nm": 43, "650 nm": 42}, "permittivity_at_633_nm": {"ε1": 1.7, "ε2": 12}, "interband_ε2": {"0.5 eV": 13, "0.75 eV": 5.2, "1 eV": 3.8, "1.25 eV": 3.2, "1.5 eV": 3.4, "2 eV": 12, "3 eV": 7.4, "5 eV": 4.4}, "colour_CIELAB": {"L*": 72, "a*": 1, "b*": 0, "C*": 1}, "sunlight_absorbed_by_an_opaque_piece_percent": 44, "daylight_through_a_10_nm_film_percent": 38, "width_of_hyperbolic_range_eV": 0.0, "absorption_of_a_small_sphere_in_water_um2_per_um3": {"400 to 700 nm": 25, "700 to 1350 nm": 15}, "mean_interband_ε2_from_800_to_2500_nm": 4.7}, "structure": {"cell": {"a": 5.307, "b": 15.916, "c": 7.528}, "sites": [["Sr", "4k", 0, 0, 0.2446], ["Sr", "8n", 0, 0.3301, 0.2402], ["Pt", "4i", 0, 0.1637, 0], ["Au", "2b", 0.5, 0, 0], ["Au", "2c", 0.5, 0, 0.5], ["Au", "4j", 0, 0.1662, 0.5]], "relaxed_in": "r²SCAN", "starting_structure": "a calculated one from the Alexandria database"}, "ground_state": {"method": "r²SCAN", "program": "dft", "energy_above_hull_meV_per_atom": 66, "magnetic_order": "none"}, "notes_on_the_results": {"notes": ["The free electrons' plasma energy is 5.16 eV (5.2 along a, 5.1 along b and 5.2 along c). With the transitions between bands, the lowest plasmon lies at 1.57 eV, where the mean ε₁ rises through zero and ε₂, with the free electrons' part, is 4.5. With such a loss a zero counts only if its width is under a fifth of its energy, and this one's width is 0.28 eV, which depends on the assumed damping. By axis, the lowest plasmons are: 1.54 eV along a, 1.55 eV along b and none under 8 eV (a zero at 1.64 eV is too damped) along c.", "Up to 8 eV, the mean ε₂ of the transitions between bands has local peaks of 12 at 2.0 eV and 4.9 at 5.8 eV. It is already over 1 at 0.3 eV, the lowest energy that is looked at, so no onset is given. It is over 1 at the plasmon, so no clear window, in which it would stay under 1, opens there.", "At 633 nm, by axis, ε is 0.32 + 13i along a, −0.07 + 13i along b and 4.9 + 9.9i along c. Depending on the polarisation, it reflects 46% along a, 47% along b and 36% along c, a contrast of 11 points.", "Between 0.5 and 5 eV, a small sphere of it in water absorbs with its most prominent peak at 1.46 eV, where its cross-section for each volume is 36 μm² per μm³ and ε is −4.6 + 4.0i for the polarisation that absorbs most. By 5 eV that cross-section has risen further, to 63. The sphere's plasmon needs ε₁ near −3.5 and a small ε₂.", "From 1.96 eV to 2.51 eV, ε₁ is negative for one polarisation and positive for another, and that is the widest of several such stretches. But to count as hyperbolic it has to be larger in size than ε₂ in both, and no such range is 0.05 eV wide. Within that stretch it comes nearest at 2.17 eV, where ε is −1.3 + 11i along a, −1.6 + 11i along b and 1.9 + 12i along c."]}, "run_times": {"this_property": ["r²SCAN single point with independent-particle optics (12 atoms, 192 k-points, 96-point k-mesh for the optics, 217 bands, k·p interpolation between the k-points): 3.4 min on 4 vCPUs (Intel Xeon)."]}}